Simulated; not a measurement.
{"material": "amorphous SiO₂/largely crystalline HfO₂ with an oxide layer of Mg, at 3.6×10¹⁴ cations/cm²", "family": "thinner and thicker dipole layers between amorphous silica and largely crystalline hafnia", "design": {"dopant": "Mg", "codopant": null, "share": 50, "cations": 4}, "added_cations_1e14_per_cm2": {"Mg": 3.63}, "method": "Learned potentials made this structure. NEP89 quenched the two films, and PET-MAD relaxed them, and then, with every mass set to 25 u, melted the middle of the stack at 5000 K, held it at 3200 K for 4.5 ps, cooled it to 1400 K in 9 ps and then to 100 K, and relaxed it. r²SCAN at 500 eV (PAW, Γ point, dipole correction) then relaxed it for up to 12 steps, towards 0.12 eV/Å. Atoms tagged 0 stayed where the potentials put them, and those tagged 2 moved as one body. The undoped stacks' and crystalline oxides' values were calculated beforehand in the DFT code, with the same PAW files. A threshold shift is the vacuum step of a blank, which is the same stack with a layer of HfO₂, less this stack's. The blank's layer has as many cations as this one. What HSE06 adds to the blank is taken from a blank with eight. No cell was tested for whether bonds still join the silica to the hafnia.", "check_against_measurements": "At this dose the method failed its check. With La, Al and Y, mean shifts from the blank were 0.165 V off, where predicting no shift gives 0.166, though the three came out in the measured order. From the stack with no layer, which wasn't the check's zero, they were 0.05 V off. The measured values were interpolated or scaled from other doses, and the other elements and quantities are unchecked at this one. Measured with Mg alone, in other stacks: −0.2 V (Ritzenthaler et al., ICICDT 2015) and −0.5 V (Sato et al., VLSI Symposium 2008), both at unknown doses.", "limits": "There is no silicon channel, gate metal or fixed charge, and the layer was put at the interface by hand. The potentials have no explicit long-range electrostatics. PET-MAD's energies favour large dipoles more than r²SCAN's do, so it probably exaggerates differences between layers. The slab's free faces can set its gap. The melt's height is fixed by an assumed volume for each oxide, which the added thickness mostly repeats.", "note": "This is one small glass. Its step scatters from glass to glass by 0.6 to 1.2 V, depending on the layer, so only the mean of many is a prediction. A state's shares are as the DFT code divides it among the atoms, and another division would give other shares.", "zero_of_the_shifts": "The blank only adds HfO₂ to HfO₂, which should shift nothing, yet its vacuum step lies 0.21 ± 0.05 V from that of the stack with no layer, for an unknown cause. So the zero of these shifts is unsure by about that much, and those from the blank were mostly more negative than the measured ones.", "threshold_shift_of_all_cells_V": {"mean": -0.235, "standard_error": 0.078, "cells": 127, "mean_from_the_stack_with_no_layer": -0.021}, "r2SCAN": {"vacuum_step_hafnia_less_silica_eV": -0.396, "slab_gap_eV": 3.795, "highest_filled_state_shares": {"Si": 0.04, "O": 0.94, "Hf": 0.0, "Mg": 0.01}, "lowest_empty_state_shares": {"Si": 0.01, "O": 0.44, "Hf": 0.54, "Mg": 0.01}, "threshold_shift_V": -0.103, "largest_force_left_eV_per_angstrom": 0.101, "dopants": {"Mg": {"effective_coordination_number": 4.6, "oxygen_bond_angstrom": 2.033, "share_of_its_oxygens_on_Si": 0.65, "share_of_its_oxygens_on_Hf": 0.76}}, "Si_O_Si_bridges": 42, "oxygens_on_one_Si": 12, "O_O_bonds": 0}, "structure_from_the_learned_potentials": {"cell_angstrom": [10.5, 10.5, 28.0], "elements": "Si O O Si Si Si Si O O Si Si O Si O O O O O O Si O O Si O O O O Si O Si O Si O O O O O O Si O O O Si O Si O Si Si O Si O Si Si O O Si O O O O O O O Si O Si O O O O O O O O O O Hf O O O O O O Hf Hf O Hf Hf Hf Hf O Hf O O Hf Hf Hf O O O O O O Hf Hf O O O O O O O Hf O O Hf O O O O O Hf O Hf O O O O O O O Hf O Hf O Hf Hf O O O Hf O Hf Hf Mg Mg Mg O Mg O O O", "tags": "11100111110010101000110110011010100010101011100001110010100110110111010111121121121111111211121121112122112111212211122121112212122112112111221111111111", "positions_angstrom": [[7.551, 0.972, 14.796], [4.293, 4.357, 10.83], [2.456, 8.253, 11.225], [3.596, 3.694, 6.61], [5.059, 10.08, 8.43], [7.688, 4.852, 11.833], [2.222, 6.75, 11.801], [7.801, 0.276, 11.196], [0.456, 1.819, 12.895], [10.063, 0.607, 13.372], [6.963, 6.134, 8.197], [6.933, 4.547, 8.488], [9.132, 10.01, 10.85], [4.485, 0.013, 5.22], [6.205, 5.515, 11.978], [4.47, 0.942, 7.734], [2.652, 2.892, 12.556], [0.477, 1.61, 7.877], [4.698, 9.013, 7.282], [1.615, 8.083, 7.069], [4.879, 4.323, 13.694], [10.19, 5.728, 9.35], [4.222, 6.594, 6.563], [0.377, 4.101, 11.526], [7.891, 3.669, 10.773], [10.227, 4.294, 7.219], [6.672, 10.283, 8.596], [3.519, 9.45, 11.329], [4.841, 1.469, 12.444], [5.058, 1.201, 6.216], [8.142, 4.498, 13.332], [3.952, 9.093, 5.818], [10.07, 0.151, 9.706], [4.401, 7.62, 5.282], [2.312, 8.982, 5.86], [0.42, 6.954, 6.996], [0.093, 6.674, 15.492], [8.428, 6.353, 7.495], [4.333, 3.244, 9.643], [5.656, 6.439, 7.305], [10.115, 9.957, 12.222], [4.059, 3.789, 8.158], [3.4, 1.678, 11.732], [3.354, 2.083, 10.164], [7.202, 3.232, 9.374], [4.502, 2.638, 5.766], [7.608, 0.792, 7.698], [0.862, 3.185, 7.694], [8.03, 2.126, 8.569], [7.781, 7.511, 10.922], [0.058, 10.24, 14.664], [0.811, 4.866, 10.143], [9.959, 5.845, 7.735], [2.048, 3.235, 6.594], [8.95, 8.469, 10.362], [10.395, 0.1, 8.131], [6.912, 6.997, 9.601], [1.39, 3.783, 9.121], [3.802, 5.15, 5.962], [4.437, 9.708, 9.945], [6.695, 2.279, 15.116], [8.996, 0.065, 7.268], [0.813, 4.172, 14.065], [4.662, 5.043, 12.248], [0.916, 9.347, 7.87], [1.083, 3.273, 12.756], [5.788, 2.555, 9.69], [7.01, 8.246, 12.15], [6.688, 1.162, 6.381], [2.013, 5.859, 10.487], [2.917, 7.122, 7.478], [8.582, 6.158, 11.474], [0.82, 8.94, 17.104], [4.048, 0.498, 18.767], [6.703, 10.155, 14.274], [6.829, 0.274, 22.78], [7.511, 8.183, 14.385], [8.634, 1.276, 13.655], [8.759, 6.05, 21.14], [1.542, 3.599, 18.166], [2.353, 5.136, 16.09], [10.023, 4.01, 20.399], [6.871, 1.904, 18.0], [4.156, 8.677, 14.718], [9.742, 5.761, 13.886], [7.974, 8.554, 16.432], [10.489, 0.227, 16.714], [4.975, 7.251, 18.309], [0.263, 2.394, 19.366], [5.357, 5.85, 21.65], [9.189, 7.637, 18.985], [5.631, 2.205, 19.709], [1.288, 1.716, 16.05], [3.67, 9.441, 21.608], [3.179, 1.173, 17.052], [10.424, 5.947, 19.793], [7.696, 7.628, 20.434], [4.018, 5.46, 18.291], [6.113, 4.581, 16.332], [3.993, 10.312, 15.87], [6.741, 4.851, 22.624], [0.929, 6.702, 12.752], [0.461, 7.551, 20.904], [5.589, 9.892, 21.59], [1.815, 7.194, 16.482], [9.717, 2.508, 17.634], [7.503, 2.716, 20.691], [6.128, 6.31, 19.824], [8.319, 5.178, 17.914], [3.51, 8.003, 19.25], [2.081, 2.513, 20.525], [9.406, 4.12, 15.685], [2.833, 0.585, 20.353], [6.155, 7.92, 21.76], [8.368, 0.615, 16.165], [9.064, 6.803, 16.961], [3.927, 7.551, 16.557], [6.475, 0.306, 19.973], [4.715, 4.137, 20.627], [6.536, 8.575, 18.696], [3.603, 6.581, 22.152], [3.003, 4.138, 19.6], [0.456, 6.247, 17.855], [7.34, 10.299, 17.892], [8.638, 9.307, 21.052], [9.982, 0.842, 20.495], [2.256, 8.169, 14.669], [8.994, 2.437, 22.73], [5.705, 7.34, 14.556], [1.93, 5.676, 20.118], [4.55, 1.327, 21.177], [0.784, 3.68, 16.23], [9.204, 10.264, 18.345], [8.271, 0.966, 21.611], [2.614, 0.255, 11.685], [10.268, 9.34, 19.874], [8.396, 4.093, 21.825], [3.776, 2.585, 15.726], [1.4, 0.778, 18.435], [8.061, 6.285, 15.197], [2.553, 7.709, 20.908], [1.548, 9.64, 20.656], [7.888, 3.499, 16.906], [4.176, 4.32, 16.626], [6.46, 5.311, 14.497], [0.537, 8.5, 13.61], [6.239, 10.224, 12.172], [4.196, 2.92, 18.223], [4.95, 2.425, 14.152], [9.245, 7.733, 13.574], [4.451, 9.224, 12.654], [3.613, 6.256, 12.498]]}, "structure_after_r2SCAN": {"cell_angstrom": [10.5, 10.5, 28.0], "elements": "Si O O Si Si Si Si O O Si Si O Si O O O O O O Si O O Si O O O O Si O Si O Si O O O O O O Si O O O Si O Si O Si Si O Si O Si Si O O Si O O O O O O O Si O Si O O O O O O O O O O Hf O O O O O O Hf Hf O Hf Hf Hf Hf O Hf O O Hf Hf Hf O O O O O O Hf Hf O O O O O O O Hf O O Hf O O O O O Hf O Hf O O O O O O O Hf O Hf O Hf Hf O O O Hf O Hf Hf Mg Mg Mg O Mg O O O", "tags": "11100111110010101000110110011010100010101011100001110010100110110111010111121121121111111211121121112122112111212211122121112212122112112111221111111111", "positions_angstrom": [[7.625, 1.051, 14.673], [4.283, 4.379, 10.795], [2.439, 8.301, 11.182], [3.596, 3.694, 6.61], [5.059, 10.08, 8.43], [7.699, 4.876, 11.779], [2.242, 6.784, 11.722], [7.816, 0.314, 11.155], [0.528, 1.837, 12.73], [10.135, 0.652, 13.274], [6.963, 6.134, 8.197], [6.933, 4.547, 8.488], [9.136, 10.034, 10.811], [4.485, 0.013, 5.22], [6.216, 5.54, 11.879], [4.47, 0.942, 7.734], [2.699, 2.946, 12.506], [0.477, 1.61, 7.877], [4.698, 9.013, 7.282], [1.615, 8.083, 7.069], [4.9, 4.396, 13.641], [10.199, 5.752, 9.341], [4.222, 6.594, 6.563], [0.398, 4.175, 11.496], [7.922, 3.674, 10.748], [10.227, 4.294, 7.219], [6.672, 10.283, 8.596], [3.518, 9.478, 11.303], [4.869, 1.492, 12.368], [5.058, 1.201, 6.216], [8.142, 4.539, 13.276], [3.952, 9.093, 5.818], [10.09, 0.182, 9.696], [4.401, 7.62, 5.282], [2.312, 8.982, 5.86], [0.42, 6.954, 6.996], [0.128, 6.749, 15.349], [8.428, 6.353, 7.495], [4.337, 3.25, 9.633], [5.656, 6.439, 7.305], [10.134, 9.975, 12.156], [4.059, 3.789, 8.158], [3.41, 1.7, 11.7], [3.35, 2.087, 10.129], [7.206, 3.231, 9.37], [4.502, 2.638, 5.766], [7.608, 0.792, 7.698], [0.862, 3.185, 7.694], [8.03, 2.126, 8.569], [7.793, 7.538, 10.864], [0.131, 10.288, 14.563], [0.841, 4.907, 10.107], [9.959, 5.845, 7.735], [2.048, 3.235, 6.594], [8.953, 8.5, 10.299], [10.395, 0.1, 8.131], [6.904, 7.021, 9.569], [1.39, 3.783, 9.121], [3.802, 5.15, 5.962], [4.437, 9.729, 9.93], [6.769, 2.36, 14.988], [8.996, 0.065, 7.268], [0.834, 4.187, 13.992], [4.677, 5.094, 12.187], [0.916, 9.347, 7.87], [1.123, 3.308, 12.684], [5.792, 2.562, 9.701], [7.013, 8.281, 12.071], [6.688, 1.162, 6.381], [2.056, 5.9, 10.397], [2.917, 7.122, 7.478], [8.592, 6.183, 11.417], [0.814, 8.944, 17.028], [4.086, 0.521, 18.614], [6.777, 10.241, 14.15], [6.862, 0.28, 22.62], [7.55, 8.255, 14.269], [8.738, 1.375, 13.571], [8.792, 6.057, 20.979], [1.58, 3.616, 18.036], [2.381, 5.168, 15.957], [10.056, 4.016, 20.238], [6.895, 1.934, 17.854], [4.178, 8.692, 14.637], [9.769, 5.8, 13.772], [8.021, 8.625, 16.31], [10.528, 0.257, 16.602], [5.021, 7.243, 18.16], [0.301, 2.406, 19.232], [5.389, 5.857, 21.489], [9.23, 7.651, 18.835], [5.654, 2.223, 19.55], [1.325, 1.76, 15.921], [3.702, 9.448, 21.447], [3.215, 1.226, 16.911], [10.454, 5.953, 19.639], [7.728, 7.635, 20.273], [4.036, 5.468, 18.14], [6.158, 4.639, 16.233], [4.04, 10.341, 15.756], [6.774, 4.858, 22.463], [0.949, 6.71, 12.664], [0.494, 7.558, 20.743], [5.622, 9.899, 21.429], [1.844, 7.204, 16.357], [9.752, 2.539, 17.495], [7.536, 2.723, 20.53], [6.151, 6.312, 19.666], [8.344, 5.23, 17.802], [3.547, 7.99, 19.089], [2.114, 2.52, 20.364], [9.435, 4.215, 15.588], [2.866, 0.592, 20.192], [6.187, 7.928, 21.599], [8.423, 0.673, 16.042], [9.107, 6.849, 16.824], [3.96, 7.539, 16.412], [6.507, 0.312, 19.812], [4.748, 4.144, 20.466], [6.566, 8.581, 18.535], [3.635, 6.588, 21.991], [3.036, 4.151, 19.451], [0.484, 6.229, 17.695], [7.372, 10.322, 17.747], [8.67, 9.314, 20.891], [10.014, 0.848, 20.334], [2.276, 8.209, 14.561], [9.026, 2.444, 22.569], [5.754, 7.391, 14.45], [1.962, 5.683, 19.957], [4.582, 1.334, 21.016], [0.808, 3.723, 16.124], [9.225, 10.295, 18.213], [8.304, 0.973, 21.45], [2.623, 0.281, 11.684], [10.307, 9.343, 19.71], [8.428, 4.1, 21.664], [3.823, 2.618, 15.577], [1.435, 0.802, 18.28], [8.097, 6.363, 15.078], [2.585, 7.716, 20.747], [1.58, 9.647, 20.495], [7.933, 3.544, 16.792], [4.214, 4.356, 16.464], [6.496, 5.399, 14.423], [0.563, 8.529, 13.519], [6.235, 10.259, 12.084], [4.221, 2.939, 18.057], [5.029, 2.482, 14.044], [9.268, 7.781, 13.454], [4.47, 9.241, 12.597], [3.638, 6.315, 12.42]]}, "run_times": ["melt and quench of 2 cells with the learned potential PET-MAD, 64 runs (152 atoms): 2,771 to 5,399 s each on 4 vCPUs (AMD EPYC, Intel Xeon).", "r²SCAN relaxation, 128 runs (152 atoms): 72 to 537 s each on 16 vCPUs (AMD EPYC, Intel Xeon).", "HSE06 single point, 4 runs (152 atoms): 340 to 747 s each on 16 vCPUs (AMD EPYC, Intel Xeon)."]}